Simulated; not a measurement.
{"material": "Hf₂Pd on N-terminated diamond(110)", "family": "contacts to diamond", "design": {"semiconductor": "diamond", "face": "(110)", "contact": "Hf2Pd", "termination": "N"}, "name": "Hf₂Pd on N-terminated diamond(110)", "semiconductor": "diamond", "semiconductor_face": "(110)", "contact": "Hf2Pd", "contact_structure": "relaxed from COD 1522586", "contact_space_group": "I4/mmm", "spin": "none, so any magnetic order is left out", "terminating_element": "N", "segregated_element": null, "method": "Periodic cells of alternating semiconductor and contact, each with two interfaces and its own orientation of the contact, which takes the strain. The learned potential PET-MAD chose each cell's endings and arrangement. Our DFT code then relaxed all but the semiconductor's middle in r²SCAN (PAW, 480 eV). A barrier joins r²SCAN's Fermi level to the bulk's HSE06 band edges through the electrostatic potential in that middle, with spin–orbit coupling in the valence edge. It and the interface energy are means of the cell's two interfaces. The interface energy is against the bulk semiconductor and the strained contact, whose strain energy is the learned potential's, at the chemical potentials given, which are in the middle of any range that is left free, and against the pure element for any added atoms. That with no reservoir has each cell at the potentials that favour it least, of those that the two crystals allow. A relaxation has settled once its forces are under 0.12 eV/Å and the next step promises under 0.03 eV, or once they are under 0.35 eV/Å and two steps have gained under 0.03 eV.", "check_against_measurements": {"summary": "This method failed its comparison with measurements on such contacts. Against published hole barriers of 38 contacts on bare or terminated diamond, it was 0.62 eV off (root mean square), and 0.31 eV too high on average. The difference between two contacts or terminations was 0.66 eV off, which ties with the 0.67 eV of predicting none. Compounds and interface energies are unchecked. That comparison came before terminated faces were made to keep their order, and a rerun of most of those cases was no better. The calculated gap is 5.30 eV, against a measured 5.47 (as quoted by Baumann and Nemanich, Journal of Applied Physics 83, 2072, 1998). So these values are this method's, and aren't known to be a real contact's.", "properties": {}}, "notes": ["with one cell, the barrier is that of the arrangement found, and another search could give a different one", "every interface is clean and at 0 K; the search lets the outer 3 to 4 Å of each crystal mix, which for a reactive metal can take up most or all of the contact, as that may be only 11 Å thick", "the search is short and can miss the lowest arrangement, and the barriers have no image lowering or band bending", "the k-mesh is shifted to leave out the zone's centre, so states at a band's very edge aren't sampled; a negative barrier means that the Fermi level lies in the band, and its size is rough", "VASP supplied the band edges' small steps from the k-mesh to the true extrema, and the spin–orbit shift", "each face has one terminating atom for each of its outer atoms, and the search favoured arrangements that keep that layer on it under the contact"], "electron_barrier_eV": 2.66, "hole_barrier_eV": 2.63, "hse06_band_gap_eV": 5.3, "interface_energy_J_per_m2": 3.64, "interface_energy_with_no_reservoir_J_per_m2": 3.64, "values_are": "means over the cells", "cells_without_a_result": 0, "barrier_standard_error_eV": 0.17, "barrier_standard_error_is": "from the 0.17 eV by which such a contact's cells usually scatter", "chemical_potentials_against_the_elements_eV": {"C": 0.0, "Hf": -0.39, "Pd": -0.78}, "cells": [{"contact_face": "(001)", "contact_strains_percent": [3.3, -2.6], "area_angstrom2": 53.8, "formula": "C180Hf30N24Pd15", "electron_barrier_eV": 2.66, "hole_barrier_eV": 2.63, "interface_energy_J_per_m2": 3.64, "k_mesh": [4, 4, 1], "largest_force_eV_per_angstrom": 0.213, "relaxation_settled": true, "thickest_mixed_layer_angstrom": 0.0, "contact_atoms": 45, "contact_atoms_over_3.6_angstrom_from_the_semiconductors": 35, "structure_from_the_learned_potential": {"lattice_angstrom": [[0.0, 7.121, 0.0], [-7.553, 0.0, 0.0], [-1.85, -1.922, 37.756]], "species": ["Pd", "Pd", "Pd", "Pd", "Pd", "Hf", "Hf", "Hf", "Hf", "Hf", "N", "N", "N", "N", "N", "N", "N", "N", "N", "N", "N", "N", "C", "C", "C", "C", "C", "C", "C", "C", "C", "C", "C", "C", "C", "C", "C", "C", "C", "C", "C", "C", "C", "C", "C", "C", "C", "C", "C", "C", "C", "C", "C", "C", "C", "C", "C", "C", "C", "C", "C", "C", "C", "C", "C", "C", "C", "C", "C", "C", "C", "C", "C", "C", "C", "C", "C", "C", "C", "C", "C", "C", "C", "C", "C", "C", "C", "C", "C", "C", "C", "C", "C", "C", "C", "C", "C", "C", "C", "C", "C", "C", "C", "C", "C", "C", "C", "C", "C", "C", "C", "C", "C", "C", "C", "C", "C", "C", "C", "C", "C", "C", "C", "C", "C", "C", "C", "C", "C", "C", "C", "C", "C", "C", "C", "C", "C", "C", "C", "C", "C", "C", "C", "C", "C", "C", "C", "C", "C", "C", "C", "C", "C", "C", "C", "C", "C", "C", "C", "C", "C", "C", "C", "C", "C", "C", "C", "C", "C", "C", "C", "C", "C", "C", "C", "C", "C", "C", "C", "C", "C", "C", "C", "C", "C", "C", "C", "C", "C", "C", "C", "C", "C", "C", "C", "C", "C", "C", "C", "C", "C", "C", "N", "N", "N", "N", "N", "N", "N", "N", "N", "N", "N", "N", "Hf", "Hf", "Hf", "Hf", "Hf", "Pd", "Pd", "Pd", "Pd", "Pd", "Hf", "Hf", "Hf", "Hf", "Hf", "Hf", "Hf", "Hf", "Hf", "Hf", "Pd", "Pd", "Pd", "Pd", "Pd", "Hf", "Hf", "Hf", "Hf", "Hf", "Hf", "Hf", "Hf", "Hf", "Hf"], "cartesian_positions_angstrom": [[-2.829, 3.664, -12.884], [-0.934, 0.774, -12.879], [-4.28, 6.47, -12.815], [-7.032, 5.093, -12.804], [-5.655, 2.222, -12.785], [-1.883, 5.775, -11.115], [-0.596, 3.075, -11.104], [-3.175, 1.36, -11.095], [-6.441, 0.159, -11.044], [-4.881, 4.288, -11.042], [-2.065, 2.875, -9.527], [-3.413, 5.172, -9.507], [-1.704, 1.574, -9.52], [-0.356, 6.399, -9.502], [-3.009, 6.484, -9.473], [-0.763, 5.095, -9.46], [-6.671, 1.542, -9.381], [-4.654, 2.907, -9.376], [-7.036, 2.801, -9.37], [-4.289, 1.648, -9.373], [-5.807, 5.142, -9.348], [-5.527, 6.41, -9.347], [-2.326, 3.566, -8.23], [-1.449, 0.882, -8.222], [-3.57, 4.461, -8.181], [-2.718, 0.014, -8.19], [-1.051, 4.432, -8.187], [-0.203, 7.11, -8.176], [-7.335, 3.533, -8.123], [-3.992, 0.909, -8.128], [-6.48, 0.883, -8.114], [-4.841, 3.571, -8.111], [-6.096, 4.453, -8.106], [-5.232, 7.109, -8.103], [-2.493, 2.673, -6.96], [-1.287, 1.783, -6.961], [-1.231, 5.33, -6.94], [-2.54, 6.237, -6.938], [-3.738, 5.357, -6.937], [-0.038, 6.219, -6.928], [-7.526, 2.663, -6.901], [-3.808, 1.788, -6.906], [-5.055, 6.225, -6.893], [-6.269, 5.348, -6.9], [-6.327, 1.785, -6.894], [-5.006, 2.672, -6.892], [-2.523, 3.561, -5.684], [-1.254, 0.893, -5.678], [-1.267, 4.446, -5.669], [-2.507, 0.002, -5.668], [0.001, 7.12, -5.667], [-3.775, 4.456, -5.676], [-3.763, 0.892, -5.657], [-0.011, 3.555, -5.654], [-6.293, 0.892, -5.654], [-6.302, 4.446, -5.655], [-5.034, 3.563, -5.647], [-5.028, 7.13, -5.651], [-2.518, 2.672, -4.417], [-1.265, 1.784, -4.412], [-2.516, 6.227, -4.41], [-0.01, 6.226, -4.407], [-3.777, 5.345, -4.41], [-1.264, 5.338, -4.41], [-7.557, 2.663, -4.401], [-5.028, 2.667, -4.398], [-3.77, 1.779, -4.403], [-6.29, 1.782, -4.4], [-5.04, 6.229, -4.409], [-6.301, 5.34, -4.403], [0.0, 0.0, -3.147], [-1.259, 4.451, -3.147], [0.0, 3.561, -3.147], [-1.259, 0.89, -3.147], [-5.036, 0.0, -3.147], [-6.294, 4.451, -3.147], [-5.036, 3.561, -3.147], [-6.294, 0.89, -3.147], [-2.518, 0.0, -3.147], [-3.777, 4.451, -3.147], [-2.518, 3.561, -3.147], [-3.777, 0.89, -3.147], [-6.294, 1.78, -1.888], [0.0, 6.231, -1.888], [-6.294, 5.341, -1.888], [0.0, 2.67, -1.888], [-3.777, 1.78, -1.888], [-5.036, 6.231, -1.888], [-3.777, 5.341, -1.888], [-5.036, 2.67, -1.888], [-1.259, 1.78, -1.888], [-2.518, 6.231, -1.888], [-1.259, 5.341, -1.888], [-2.518, 2.67, -1.888], [-5.036, 3.561, -0.629], [-6.294, 0.89, -0.629], [-5.036, 0.0, -0.629], [-6.294, 4.451, -0.629], [-2.518, 3.561, -0.629], [-3.777, 0.89, -0.629], [-2.518, 0.0, -0.629], [-3.777, 4.451, -0.629], [0.0, 3.561, -0.629], [-1.259, 0.89, -0.629], [0.0, 0.0, -0.629], [-1.259, 4.451, -0.629], [-3.777, 5.341, 0.629], [-5.036, 2.67, 0.629], [-3.777, 1.78, 0.629], [-5.036, 6.231, 0.629], [-1.259, 5.341, 0.629], [-2.518, 2.67, 0.629], [-1.259, 1.78, 0.629], [-2.518, 6.231, 0.629], [-6.294, 5.341, 0.629], [-7.553, 2.67, 0.629], [-6.294, 1.78, 0.629], [-7.553, 6.231, 0.629], [-2.518, 0.0, 1.888], [-3.777, 4.451, 1.888], [-2.518, 3.561, 1.888], [-3.777, 0.89, 1.888], [0.0, 0.0, 1.888], [-1.259, 4.451, 1.888], [0.0, 3.561, 1.888], [-1.259, 0.89, 1.888], [-5.036, 0.0, 1.888], [-6.294, 4.451, 1.888], [-5.036, 3.561, 1.888], [-6.294, 0.89, 1.888], [-1.259, 1.78, 3.147], [-2.518, 6.231, 3.147], [-1.259, 5.341, 3.147], [-2.518, 2.67, 3.147], [-6.294, 1.78, 3.147], [-7.553, 6.231, 3.147], [-6.294, 5.341, 3.147], [-7.553, 2.67, 3.147], [-3.777, 1.78, 3.147], [-5.036, 6.231, 3.147], [-3.777, 5.341, 3.147], [-5.036, 2.67, 3.147], [-2.522, 0.006, 4.397], [-1.262, 4.448, 4.398], [-1.254, 0.883, 4.397], [-3.782, 4.446, 4.4], [-2.522, 3.56, 4.403], [-5.037, -0.001, 4.408], [-7.543, 0.003, 4.403], [-7.552, 3.564, 4.406], [-3.784, 0.892, 4.405], [-5.041, 3.563, 4.413], [-6.294, 4.448, 4.41], [-6.288, 0.89, 4.418], [-2.518, 6.232, 5.64], [-2.517, 2.664, 5.656], [-3.779, 5.334, 5.651], [-1.251, 1.781, 5.644], [-1.256, 5.338, 5.644], [-7.554, 6.238, 5.66], [-5.035, 6.23, 5.665], [-7.547, 2.673, 5.667], [-3.785, 1.782, 5.666], [-6.296, 5.348, 5.667], [-5.041, 2.674, 5.688], [-6.292, 1.783, 5.692], [-2.515, 0.017, 6.874], [-2.515, 3.559, 6.897], [-1.256, 4.445, 6.886], [-1.259, 0.906, 6.896], [-3.776, 4.441, 6.906], [-3.786, 0.901, 6.916], [-7.545, 3.557, 6.923], [-5.036, 0.002, 6.924], [-7.558, 0.012, 6.921], [-6.298, 4.455, 6.942], [-6.286, 0.889, 6.97], [-5.047, 3.564, 6.97], [-2.507, 6.237, 8.09], [-1.282, 5.332, 8.11], [-3.776, 5.342, 8.128], [-2.527, 2.668, 8.152], [-1.244, 1.792, 8.158], [-0.008, 6.222, 8.154], [-5.014, 6.22, 8.172], [-3.774, 1.801, 8.181], [-7.553, 2.671, 8.195], [-6.315, 5.358, 8.212], [-5.052, 2.678, 8.296], [-6.284, 1.78, 8.303], [-2.454, 0.009, 9.312], [-1.341, 4.433, 9.347], [-3.698, 0.888, 9.372], [-3.785, 4.509, 9.381], [-2.602, 3.543, 9.394], [-1.186, 0.913, 9.396], [-0.084, 3.574, 9.418], [-4.908, 7.067, 9.424], [-7.548, 7.078, 9.413], [-6.411, 4.508, 9.506], [-6.216, 0.717, 9.632], [-5.107, 3.725, 9.654], [-1.367, 5.358, 10.477], [-2.431, 6.268, 10.509], [-0.202, 6.154, 10.554], [-3.598, 5.416, 10.567], [-3.553, 1.584, 10.614], [-0.212, 2.808, 10.62], [-4.612, 6.31, 10.628], [-2.871, 2.732, 10.639], [-1.043, 1.758, 10.634], [-6.732, 5.273, 10.802], [-6.142, 0.953, 11.052], [-5.145, 3.414, 11.057], [-6.549, 2.495, 12.253], [-2.335, 1.05, 12.286], [-5.453, 6.715, 12.41], [-3.7, 3.869, 12.407], [-0.576, 5.204, 12.584], [-3.049, 6.078, 14.001], [-1.473, 3.049, 14.063], [-0.21, 0.314, 14.09], [-4.363, 1.73, 14.16], [-5.857, 4.53, 14.267], [-0.715, 5.282, 15.853], [-6.764, 2.403, 15.773], [-5.261, 6.719, 15.82], [-3.659, 3.876, 15.842], [-2.237, 0.987, 15.862], [-2.978, 5.987, 17.873], [-1.441, 3.142, 17.854], [-7.507, 0.302, 17.851], [-5.989, 4.561, 17.804], [-4.501, 1.726, 17.822], [-5.241, 6.708, 19.524], [-3.757, 3.843, 19.522], [-2.275, 1.02, 19.509], [-0.671, 5.276, 19.547], [-6.712, 2.448, 19.556], [-2.973, 5.994, 21.236], [-1.481, 3.143, 21.207], [-7.514, 0.302, 21.2], [-5.977, 4.572, 21.214], [-4.487, 1.71, 21.244], [-5.244, 6.677, 23.25], [-3.729, 3.858, 23.254], [-2.221, 1.039, 23.25], [-0.689, 5.293, 23.2], [-6.777, 2.425, 23.203]]}, "structure_relaxed_in_r2scan": {"lattice_angstrom": [[0.0, 7.121, 0.0], [-7.553, 0.0, 0.0], [-1.842, -1.947, 37.657]], "species": ["Pd", "Pd", "Pd", "Pd", "Pd", "Hf", "Hf", "Hf", "Hf", "Hf", "N", "N", "N", "N", "N", "N", "N", "N", "N", "N", "N", "N", "C", "C", "C", "C", "C", "C", "C", "C", "C", "C", "C", "C", "C", "C", "C", "C", "C", "C", "C", "C", "C", "C", "C", "C", "C", "C", "C", "C", "C", "C", "C", "C", "C", "C", "C", "C", "C", "C", "C", "C", "C", "C", "C", "C", "C", "C", "C", "C", "C", "C", "C", "C", "C", "C", "C", "C", "C", "C", "C", "C", "C", "C", "C", "C", "C", "C", "C", "C", "C", "C", "C", "C", "C", "C", "C", "C", "C", "C", "C", "C", "C", "C", "C", "C", "C", "C", "C", "C", "C", "C", "C", "C", "C", "C", "C", "C", "C", "C", "C", "C", "C", "C", "C", "C", "C", "C", "C", "C", "C", "C", "C", "C", "C", "C", "C", "C", "C", "C", "C", "C", "C", "C", "C", "C", "C", "C", "C", "C", "C", "C", "C", "C", "C", "C", "C", "C", "C", "C", "C", "C", "C", "C", "C", "C", "C", "C", "C", "C", "C", "C", "C", "C", "C", "C", "C", "C", "C", "C", "C", "C", "C", "C", "C", "C", "C", "C", "C", "C", "C", "C", "C", "C", "C", "C", "C", "C", "C", "C", "C", "C", "N", "N", "N", "N", "N", "N", "N", "N", "N", "N", "N", "N", "Hf", "Hf", "Hf", "Hf", "Hf", "Pd", "Pd", "Pd", "Pd", "Pd", "Hf", "Hf", "Hf", "Hf", "Hf", "Hf", "Hf", "Hf", "Hf", "Hf", "Pd", "Pd", "Pd", "Pd", "Pd", "Hf", "Hf", "Hf", "Hf", "Hf", "Hf", "Hf", "Hf", "Hf", "Hf"], "cartesian_positions_angstrom": [[-2.77, 3.614, -12.885], [-1.011, 0.828, -12.892], [-4.195, 6.477, -12.836], [-7.136, 5.091, -12.838], [-5.662, 2.224, -12.79], [-1.888, 5.78, -11.133], [-0.66, 3.208, -11.03], [-3.122, 1.231, -11.028], [-6.496, 0.08, -10.99], [-4.842, 4.375, -10.989], [-2.079, 2.883, -9.49], [-3.43, 5.202, -9.506], [-1.699, 1.566, -9.491], [-0.348, 6.37, -9.506], [-2.981, 6.543, -9.482], [-0.8, 5.029, -9.481], [-6.651, 1.509, -9.372], [-4.68, 2.943, -9.372], [-7.02, 2.774, -9.364], [-4.311, 1.678, -9.363], [-5.885, 5.148, -9.372], [-5.447, 6.427, -9.375], [-2.344, 3.565, -8.209], [-1.433, 0.886, -8.208], [-3.578, 4.493, -8.196], [-2.71, 0.032, -8.195], [-1.068, 4.418, -8.195], [-0.199, 7.079, -8.197], [-7.342, 3.518, -8.13], [-3.989, 0.934, -8.13], [-6.473, 0.854, -8.115], [-4.858, 3.597, -8.116], [-6.122, 4.464, -8.122], [-5.208, 7.109, -8.123], [-2.493, 2.67, -6.944], [-1.283, 1.781, -6.945], [-1.235, 5.333, -6.942], [-2.542, 6.239, -6.942], [-3.74, 5.356, -6.93], [-0.038, 6.216, -6.93], [-7.523, 2.656, -6.903], [-3.808, 1.797, -6.904], [-5.053, 6.226, -6.904], [-6.276, 5.349, -6.905], [-6.323, 1.771, -6.897], [-5.009, 2.681, -6.897], [-2.515, 3.563, -5.676], [-1.263, 0.89, -5.676], [-1.259, 4.446, -5.675], [-2.517, 0.003, -5.674], [-0.006, 7.123, -5.672], [-3.771, 4.451, -5.672], [-3.775, 0.894, -5.66], [-0.0, 3.557, -5.657], [-6.292, 0.883, -5.654], [-6.299, 4.455, -5.654], [-5.038, 3.569, -5.654], [-5.03, 7.12, -5.652], [-2.518, 2.671, -4.411], [-1.261, 1.781, -4.41], [-2.514, 6.231, -4.41], [-0.004, 6.232, -4.41], [-3.773, 5.342, -4.409], [-1.259, 5.339, -4.411], [-7.556, 2.669, -4.402], [-5.034, 2.673, -4.402], [-3.775, 1.78, -4.403], [-6.294, 1.779, -4.402], [-5.034, 6.229, -4.402], [-6.298, 5.342, -4.402], [0.0, 0.0, -3.147], [-1.259, 4.451, -3.147], [0.0, 3.561, -3.147], [-1.259, 0.89, -3.147], [-5.036, 0.0, -3.147], [-6.294, 4.451, -3.147], [-5.036, 3.561, -3.147], [-6.294, 0.89, -3.147], [-2.518, 0.0, -3.147], [-3.777, 4.451, -3.147], [-2.518, 3.561, -3.147], [-3.777, 0.89, -3.147], [-6.294, 1.78, -1.888], [0.0, 6.231, -1.888], [-6.294, 5.341, -1.888], [0.0, 2.67, -1.888], [-3.777, 1.78, -1.888], [-5.036, 6.231, -1.888], [-3.777, 5.341, -1.888], [-5.036, 2.67, -1.888], [-1.259, 1.78, -1.888], [-2.518, 6.231, -1.888], [-1.259, 5.341, -1.888], [-2.518, 2.67, -1.888], [-5.036, 3.561, -0.629], [-6.294, 0.89, -0.629], [-5.036, 0.0, -0.629], [-6.294, 4.451, -0.629], [-2.518, 3.561, -0.629], [-3.777, 0.89, -0.629], [-2.518, 0.0, -0.629], [-3.777, 4.451, -0.629], [0.0, 3.561, -0.629], [-1.259, 0.89, -0.629], [0.0, 0.0, -0.629], [-1.259, 4.451, -0.629], [-3.777, 5.341, 0.629], [-5.036, 2.67, 0.629], [-3.777, 1.78, 0.629], [-5.036, 6.231, 0.629], [-1.259, 5.341, 0.629], [-2.518, 2.67, 0.629], [-1.259, 1.78, 0.629], [-2.518, 6.231, 0.629], [-6.294, 5.341, 0.629], [-7.553, 2.67, 0.629], [-6.294, 1.78, 0.629], [-7.553, 6.231, 0.629], [-2.518, 0.0, 1.888], [-3.777, 4.451, 1.888], [-2.518, 3.561, 1.888], [-3.777, 0.89, 1.888], [0.0, 0.0, 1.888], [-1.259, 4.451, 1.888], [0.0, 3.561, 1.888], [-1.259, 0.89, 1.888], [-5.036, 0.0, 1.888], [-6.294, 4.451, 1.888], [-5.036, 3.561, 1.888], [-6.294, 0.89, 1.888], [-1.259, 1.78, 3.147], [-2.518, 6.231, 3.147], [-1.259, 5.341, 3.147], [-2.518, 2.67, 3.147], [-6.294, 1.78, 3.147], [-7.553, 6.231, 3.147], [-6.294, 5.341, 3.147], [-7.553, 2.67, 3.147], [-3.777, 1.78, 3.147], [-5.036, 6.231, 3.147], [-3.777, 5.341, 3.147], [-5.036, 2.67, 3.147], [-2.523, 0.003, 4.396], [-1.257, 4.453, 4.401], [-1.259, 0.89, 4.402], [-3.779, 4.451, 4.404], [-2.518, 3.562, 4.402], [-5.036, 0.0, 4.405], [-7.548, 0.005, 4.402], [-7.551, 3.561, 4.407], [-3.782, 0.896, 4.408], [-5.039, 3.563, 4.415], [-6.295, 4.452, 4.413], [-6.29, 0.893, 4.417], [-2.519, 6.236, 5.644], [-2.519, 2.67, 5.659], [-3.782, 5.342, 5.655], [-1.256, 1.784, 5.657], [-1.256, 5.342, 5.651], [-7.549, 6.238, 5.658], [-5.041, 6.235, 5.664], [-7.548, 2.671, 5.669], [-3.782, 1.787, 5.669], [-6.294, 5.342, 5.677], [-5.04, 2.671, 5.688], [-6.294, 1.784, 5.693], [-2.517, 0.017, 6.884], [-2.522, 3.555, 6.912], [-1.262, 4.437, 6.891], [-1.253, 0.898, 6.908], [-3.78, 4.444, 6.91], [-3.788, 0.902, 6.92], [-7.546, 3.553, 6.928], [-5.041, 0.004, 6.928], [-7.552, 0.002, 6.921], [-6.291, 4.439, 6.948], [-6.292, 0.892, 6.974], [-5.041, 3.554, 6.976], [-2.502, 6.241, 8.097], [-1.282, 5.327, 8.108], [-3.778, 5.354, 8.125], [-2.527, 2.672, 8.179], [-1.243, 1.785, 8.174], [-0.003, 6.209, 8.145], [-5.017, 6.223, 8.164], [-3.771, 1.806, 8.19], [-7.558, 2.667, 8.206], [-6.314, 5.347, 8.203], [-5.057, 2.675, 8.305], [-6.286, 1.774, 8.312], [-2.448, 0.01, 9.322], [-1.344, 4.442, 9.35], [-3.682, 0.911, 9.393], [-3.795, 4.529, 9.382], [-2.614, 3.565, 9.422], [-1.159, 0.893, 9.411], [-0.092, 3.564, 9.442], [-4.9, 7.07, 9.417], [-7.543, 7.05, 9.391], [-6.42, 4.512, 9.523], [-6.21, 0.695, 9.637], [-5.115, 3.736, 9.677], [-1.368, 5.357, 10.484], [-2.44, 6.264, 10.505], [-0.212, 6.172, 10.556], [-3.607, 5.424, 10.558], [-3.53, 1.609, 10.641], [-0.231, 2.805, 10.644], [-4.623, 6.325, 10.615], [-2.908, 2.858, 10.681], [-0.99, 1.627, 10.654], [-6.752, 5.28, 10.824], [-6.14, 0.902, 11.048], [-5.203, 3.433, 11.072], [-6.554, 2.433, 12.229], [-2.264, 1.061, 12.226], [-5.456, 6.665, 12.405], [-3.68, 3.839, 12.382], [-0.563, 5.12, 12.605], [-2.956, 6.016, 14.002], [-1.453, 3.056, 14.073], [-0.139, 0.226, 14.156], [-4.386, 1.682, 14.177], [-5.925, 4.534, 14.237], [-0.725, 5.25, 15.837], [-6.741, 2.39, 15.781], [-5.238, 6.69, 15.799], [-3.698, 3.847, 15.802], [-2.233, 0.982, 15.819], [-2.977, 5.972, 17.816], [-1.455, 3.119, 17.818], [-7.503, 0.275, 17.796], [-5.982, 4.54, 17.782], [-4.484, 1.697, 17.798], [-5.244, 6.678, 19.484], [-3.744, 3.837, 19.503], [-2.219, 0.989, 19.498], [-0.687, 5.254, 19.469], [-6.74, 2.417, 19.483], [-2.968, 5.981, 21.191], [-1.466, 3.129, 21.176], [-7.505, 0.275, 21.176], [-5.992, 4.544, 21.177], [-4.483, 1.689, 21.181], [-5.256, 6.667, 23.185], [-3.726, 3.833, 23.168], [-2.202, 1.005, 23.183], [-0.695, 5.272, 23.163], [-6.759, 2.4, 23.163]]}}], "run_times": ["structure search with the learned potential PET-MAD (249 atoms): 1,616 s on 16 vCPUs (AMD EPYC).", "r²SCAN relaxation in our DFT code (249 atoms): 885 s on 16 vCPUs (Intel Xeon).", "r²SCAN single point in our DFT code (249 atoms): 2,702 s on 16 vCPUs (Intel Xeon)."]}